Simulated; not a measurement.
{"property": "how strain changes a point defect's energies", "host": "rock-salt TaC", "formula": "TaC", "defect": "Sb on a site of Ta", "symbol": "Sb_Ta", "method": "Plane-wave PAW DFT, in a supercell of 128 sites with 6×6×6 k-points, Methfessel–Paxton smearing of 0.2 eV and the defect's own symmetry, at 0 K and without vibrations, dispersion or spin–orbit coupling. It started on that site and was rattled and relaxed, and no other site was searched. PBEsol relaxed the atoms to 0.005 eV/Å without strain, and to 0.01 at each strain of the series. r²SCAN and RPBE each moved the atoms again, without strain. Each method has its own lattice and elastic constants, and its cutoff's middle is 390 eV in PBEsol, 450 eV in r²SCAN and 390 eV in RPBE. Each relaxed cell was searched for lower electronic states of that symmetry. A strained one starts from the unstrained structure and magnetic order, so another form may come lower under strain. Dipoles come from the stress less the perfect supercell's, averaged over the defect's own symmetry.", "known_error": "On about 4×4×4 k-points the main method (PBEsol, or RPBE in Fe, Co and Ni) missed 63 measured volumes of solutes and vacancies in elemental metals by just over 25% of their mean size on average, with every clear sign right, which narrowly fails a mark that was set beforehand. It was worst in iron and for both vacancies that were checked, whose contractions came out about twice the measured ones. No compound was checked. The series' departures from straight lines depend on the k-mesh, and are unsure.", "definitions": "Strain and stress are positive in tension. The conventional cell's a lies along x and its b in the plane of x and y, and tensors are listed as xx, yy, zz, yz, xz and xy. The elastic dipole is minus the formation energy's slope in the strain, with the atoms' chemical potentials fixed. The relaxation volume is that energy's slope in the pressure, where 1 Å³ is 6.24 meV/GPa. It's the crystal's change of volume at a fixed number of sites. An atom's listed neighbours are only its nearest, and may leave out bonds that are over about a tenth longer. Under biaxial strain the crystal is a film on the named plane with a free face, and under uniaxial stress a bar along the named direction with free sides, both by linear elasticity.", "notes": [], "host_crystal": {"space_group": "Fm-3m", "a_b_c_Å": {"PBEsol": [4.439, 4.439, 4.439], "r²SCAN": [4.462, 4.462, 4.462], "RPBE": [4.495, 4.495, 4.495]}, "volume_per_atom_Å3": {"PBEsol": 10.93, "r²SCAN": 11.1, "RPBE": 11.36}, "bulk_modulus_GPa": {"PBEsol": 341, "r²SCAN": 336, "RPBE": 310}, "elastic_constants_in_PBEsol_GPa": {"C11": 774, "C12": 125, "C44": 185}}, "structure_in_PBEsol": {"point_group_within_0.04_Å": "m-3m", "in_words": "One Sb has 6 C at 2.23 Å, and lies on a site of Ta, which in the perfect crystal has 6 neighbours at a mean 2.22 Å.", "nearest_atoms_Å": ["Sb 0.00 0.00 0.00", "C 2.23 0.00 0.00", "C 0.00 0.00 -2.23", "C 0.00 0.00 2.23", "C 0.00 -2.23 0.00", "C 0.00 2.23 0.00", "C -2.23 0.00 0.00"]}, "Bader_charges_and_volumes_in_PBEsol": "Sb +1.68 e and 11.8 Å³; the perfect host's C -1.86 e and 10.9 Å³; the perfect host's Ta +1.86 e and 10.9 Å³", "elastic_dipole_eV": {"PBEsol": [11.0, 11.0, 11.0, 0.0, 0.0, 0.0], "r²SCAN": [11.0, 11.0, 11.0, 0.0, 0.0, 0.0], "RPBE": [11.1, 11.1, 11.1, 0.0, 0.0, 0.0]}, "relaxation_volume_Å3": {"PBEsol": 5.2, "r²SCAN": 5.3, "RPBE": 5.8}, "slopes_of_the_formation_energy": {"meV_per_%_of_biaxial_strain": {"(0 0 1)": {"PBEsol": -185, "r²SCAN": -181, "RPBE": -184}}, "meV_per_%_of_strain_under_uniaxial_stress": {"[1 0 0]": {"PBEsol": -79, "r²SCAN": -77, "RPBE": -78}}}, "agreement_of_the_methods": "Each of the defect's volumes and slopes has 3 methods. Of the 3 that aren't close to zero, they agree on every sign, and their range is a median 3% of the largest size.", "series_in_PBEsol": {"hydrostatic_pressure": {"volume_change_%": [-1.5, 0.0, 1.5], "pressure_GPa": [5.29, 0.0, -4.95], "defect": {"change_in_formation_energy_meV": [164, 0, -167], "mean_distance_from_Sb_to_its_6_nearest_C_Å": [2.217, 2.232, 2.248]}}, "biaxial_strain_on_(0 0 1)": {"strain_%": [-2.0, -1.0, 0.0, 1.0, 2.0], "stress_GPa": [-19.39, -9.12, 0.0, 8.07, 15.18], "volume_change_per_unit_strain": 1.68, "defect": {"change_in_formation_energy_meV": [356, 183, 0, -185, -373], "mean_distance_from_Sb_to_its_6_nearest_C_Å": [2.198, 2.215, 2.232, 2.249, 2.266]}}, "uniaxial_stress_along_[1 0 0]": {"strain_%": [-1.0, 0.0, 1.0], "stress_GPa": [-7.78, 0.0, 7.0], "volume_change_per_unit_strain": 0.72, "defect": {"change_in_formation_energy_meV": [81, 0, -80], "mean_distance_from_Sb_to_its_6_nearest_C_Å": [2.225, 2.232, 2.239]}}}, "run_times": ["PBEsol relaxation, in the DFT code (128 atoms): 79 s on 32 vCPUs (AMD EPYC).", "PBEsol relaxation and search for lower states of the perfect supercell, in the DFT code (128 atoms): 142 s on 32 vCPUs (Intel Xeon).", "PBEsol relaxation and search for lower states, in the DFT code (128 atoms): 469 s on 32 vCPUs (Intel Xeon).", "PBEsol relaxations and searches for lower states under strain of the perfect supercell, in the DFT code, 3 runs (128 atoms): 517 to 1,836 s each on 32 vCPUs (AMD EPYC, Intel Xeon).", "PBEsol relaxations and searches for lower states under strain, in the DFT code, 3 runs (128 atoms): 1,103 to 7,356 s each on 32 vCPUs (AMD EPYC, Intel Xeon).", "r²SCAN relaxation and search for lower states of the perfect supercell, in the DFT code (128 atoms): 193 s on 32 vCPUs (AMD EPYC).", "r²SCAN relaxation and search for lower states, in the DFT code (128 atoms): 1,990 s on 32 vCPUs (Intel Xeon).", "RPBE relaxation and search for lower states of the perfect supercell, in the DFT code (128 atoms): 167 s on 32 vCPUs (Intel Xeon).", "RPBE relaxation and search for lower states, in the DFT code (128 atoms): 834 s on 32 vCPUs (Intel Xeon)."]}